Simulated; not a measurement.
{"formula": "Na3LiTi2O6", "space_group": "C2/m", "property": "relaxed structure and formation energy", "method": {"name": "r²SCAN", "program": "dft", "known_error": "On oxides and halides in our tests, it missed measured formation enthalpies by 0.07 eV per atom and volumes by 1% on average. Its competing phases and elements may have used any of our builds. Put on one zero, their energies agreed within 0.13 meV per atom in nine of ten, but about one magnetic run in fifty ended in another state."}, "notes": ["A learned potential took the relaxation's first steps, and DFT finished it. No distortion of lower symmetry was looked for, except any that an order of spins or orbitals brings, so the crystal may be unstable against one.", "The hull is built from a list of measured and predicted phases of these elements, in the same method. Most of those were relaxed by a learned potential and then loosely by DFT, which in a few left the potential's cell as it was.", "In our tests the cohesive energies of 22 transition metals missed by 0.4 eV per atom on average, and a compound carries its elements' errors in proportion.", "A label such as Na1 counts that element's sites, in the structure's order.", "The formation energy is relative to bcc Na, bcc Li, ω-Ti (lower in r²SCAN than its usual form) and O₂ molecules.", "Our list of phases has no other structure of this formula, so none was compared.", "In a wide-gap oxide of Ti, V, Nb, Ta, Mo or W, the gap in r²SCAN is typically 0 to 15% below the measured edge of absorption, by our tests."], "values": {"formation_energy_eV_per_atom": -2.722, "energy_above_hull_meV_per_atom": 0, "cohesive_energy_eV_per_atom": 5.32, "band_gap_eV": 3.63, "gap_is_direct": false, "least_direct_gap_eV": 3.73, "density_g_per_cm3": 3.58, "volume_Å3_per_atom": 10.33, "magnetic_order": "none", "dimensions_of_bonding": 3, "is_polar": false, "nearest_neighbours_Å": {"Ti–O": 1.97, "Li–O": 2.15, "Na–O": 2.25}, "neighbours": {"Na1": "6 O (2 at 2.25 and 4 at 2.40 Å) [NaO₆ octahedron, angles 77 to 103°]", "Na2": "6 O (2 at 2.29, 2 at 2.35 and 2 at 2.41 Å) [NaO₆ octahedron, angles 75 to 106°]", "Li": "6 O (2 at 2.15 and 4 at 2.16 Å) [LiO₆ octahedron, angles 83 to 97°]", "Ti": "6 O (2 at 1.97 and 4 at 1.98 Å) [TiO₆ octahedron, angles 81 to 93°]", "O1": "2 Ti at 1.98 Å, 1 Li at 2.15 Å and 3 Na (1 at 2.25 and 2 at 2.35 Å)", "O2": "2 Ti at 1.97 and 1.98 Å, 1 Li at 2.16 Å and 3 Na (1 at 2.29, 1 at 2.40 and 1 at 2.41 Å)"}, "shortest_distances_of_other_pairs_Å": {"Na–Na": 2.84, "Li–Ti": 2.99, "Ti–Ti": 2.99, "Na–Li": 3.14, "Na–Ti": 3.17}, "lowest_mixture_of_other_formulas": [{"formula": "Na2TiO3", "space_group": "C2/c", "share_of_atoms": 0.75, "formation_energy_eV_per_atom": -2.663, "structure_is_from": "Alexandria"}, {"formula": "Li2TiO3", "space_group": "C2/c", "share_of_atoms": 0.25, "formation_energy_eV_per_atom": -2.871, "structure_is_from": "the Materials Project"}], "energy_above_that_mixture_meV_per_atom": -7}, "structure": {"cell": {"a": 5.19, "b": 8.983, "c": 5.597, "beta": 108.09}, "sites": [["Na", "2a", 0, 0, 0], ["Na", "4g", 0, 0.342, 0], ["Li", "2d", 0, 0.5, 0.5], ["Ti", "4h", 0, 0.1676, 0.5], ["O", "4i", 0.2072, 0, 0.7014], ["O", "8j", 0.2481, 0.3193, 0.702]], "relaxed_in": "r²SCAN", "before_relaxation": {"source": "a calculated one from the Alexandria database", "space_group": "C2/m", "cell": {"a": 5.248, "b": 9.084, "c": 5.68, "beta": 108.08}, "sites": [["Na", "2a", 0, 0, 0], ["Na", "4g", 0, 0.3414, 0], ["Li", "2d", 0, 0.5, 0.5], ["Ti", "4h", 0, 0.1676, 0.5], ["O", "4i", 0.206, 0, 0.701], ["O", "8j", 0.2482, 0.3189, 0.701]]}}, "notes_on_the_results": {"notes": ["Through its 6 O, each Na shares edges with 6 Na, 2 Li and 4 Ti, and corners with 2 Li and 4 Ti. Through its 6 O, Li shares edges with 6 Na and 6 Ti, and corners with 6 Na. Through its 6 O, Ti shares edges with 6 Na, 3 Li and 3 Ti, and corners with 6 Na.", "The relaxed crystal is itself among the listed phases, one from Alexandria.", "No moments survive from a start with parallel spins.", "The band gap is indirect, from Γ to the zone-boundary point k = (0, 1, 0). The least direct gap lies at the zone-boundary point k = (0, 1, 0). Here k is in the reciprocal axes of the conventional cell."]}, "run_times": {"relaxation_and_ground_state": ["The learned potential PET-MAD, first guess at the structure, which DFT may not use (12 atoms): 12 s on 4 vCPUs (AMD EPYC).", "r²SCAN single point, 2 runs (12 atoms): 13 s (84 k-points, spin-polarised) and 13 s (7×7×7 k-mesh) on 4 vCPUs (Intel Xeon).", "r²SCAN relaxation (12 atoms, 84 k-points, 6 steps): 11 s on 4 vCPUs (Intel Xeon).", "r²SCAN single point with band energies (12 atoms, 84 k-points, bands at 151 k-points): 6 s on 16 vCPUs (Intel Xeon).", "r²SCAN single point with band energies (12 atoms, 84 k-points, bands at 10 k-points): 8 s on 4 vCPUs (Intel Xeon).", "Together these used 5.4 vCPU-minutes."]}}